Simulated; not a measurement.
{"formula": "Ce4ThN5H4", "space_group": "I-4", "property": "effective masses", "method": {"name": "r²SCAN without spin–orbit coupling or phonons, as the bare bands' conductivity masses, averaged over each edge's carriers at 300 K", "program": "The DFT code and BoltzTraP2 26.3.1"}, "notes": ["A carrier's mass is the harmonic mean over directions.", "The distance to the next band is the least at one k-point, among the states within 0.1 eV of the edge.", "A density-of-states mass is that of one band with both spins which would hold as many carriers.", "The moments are held in their order, which a real crystal may have lost at 300 K. Another order, even of nearly the same energy, can halve or double a heavy mass.", "Values are capped at 50 mₑ. A heavier mass is only rough, and the interpolation's noise can make it far too light.", "In reality an actinide's 5f bands are much changed by spin–orbit coupling and by correlation, which are left out, so the figures for any edge that is made of them are only a rough guide.", "Coordinates of k are in the reciprocal axes of the conventional cell.", "The remaining notes are on the crystal's structure and ground state.", "r²SCAN leaves the 4f electron of trivalent Ce at the Fermi level, which can make an insulator a metal. A partly filled 4f shell has several states in r²SCAN, and a calculation can end in one that is up to 0.1 eV per atom above the lowest.", "r²SCAN can choose the wrong magnetic order, or give one to a crystal that really has none."], "caution": "Some of these results are doubtful; see the notes after them.", "values": {"electron_mass_mₑ": 22, "electron_masses_by_direction_mₑ": {"in the ab plane": 27, "along c": 16}, "electron_density_of_states_mass_mₑ": 9.3, "effective_density_of_conduction_states_at_300_K_per_cm3": 7.1e+20, "conduction_bottom_at": "zone-boundary point k = (1, 0, 0)", "distance_to_the_next_conduction_band_of_its_spin_eV": 0.01, "distance_to_the_conduction_bottom_of_the_other_spin_eV": 0.35, "hole_mass_mₑ": "over 50", "hole_masses_by_direction_mₑ": {"in the ab plane": "over 50", "along c": "over 50"}, "hole_density_of_states_mass_mₑ": 21, "effective_density_of_valence_states_at_300_K_per_cm3": 2.3e+21, "valence_top_at": "zone-boundary point k = (1, 0, 0)", "distance_to_the_next_valence_band_of_its_spin_eV": 1.35, "distance_to_the_valence_top_of_the_other_spin_eV": 1.38}, "structure": {"cell": {"a": 8.638, "c": 5.484}, "sites": [["Ce", "8g", 0.1023, 0.2973, 0.4929], ["Th", "2a", 0, 0, 0], ["N", "2c", 0, 0.5, 0.25], ["N", "8g", 0.1008, 0.7944, 0.7454], ["H", "8g", 0.0997, 0.8001, 0.2522]], "relaxed_in": "r²SCAN", "starting_structure": "a calculated one, made by putting other elements into a structure from the Materials Project or the Crystallography Open Database and relaxing it with the learned potential PET-OMat"}, "ground_state": {"method": "r²SCAN", "program": "dft", "energy_above_hull_meV_per_atom": 27, "magnetic_order": "ferromagnetic", "kind_of_order_is_decided_in_this_method": false}, "notes_on_the_results": {"notes": ["Holes, whose edge lies at the zone-boundary point k = (1, 0, 0): 1700 mₑ in the ab plane and 69 along c, with a harmonic mean of 190. Their density-of-states mass, that of one band with both spins which would hold as many carriers as all their valleys do, is 20.6 mₑ. At the edge's own wavevector, the next band of its spin lies 1.45 eV lower. Among the states within 0.1 eV of the edge, that vertical distance falls to about 1.35 eV. The other spin's edge lies about 1.38 eV lower.", "HSE06 puts the valence top at Γ, so the holes' masses may differ from these.", "The conduction band may be cerium's 4f, which r²SCAN misplaces.", "The remaining notes are on the crystal's structure and ground state.", "The magnetic order is undecided, since the lowest states are too close to rank with confidence.", "In r²SCAN, a gap as narrow as this crystal's is often half the real one, or less."], "on_the_method": {"known_error": "We have no test on magnets or on bands as narrow as its electrons' and holes', whose masses depend strongly on the functional, and whose real carriers often hop as small polarons."}}, "run_times": {"this_property": ["r²SCAN single point with band energies, 4 runs (14 atoms, 180 k-points, spin-polarised): from 28 s (bands at 58 k-points) to 84 s (bands at 320 k-points) on 16 vCPUs (Intel Xeon), summing to 3.6 min.", "BoltzTraP2, band interpolation and Boltzmann transport (14 atoms, 21 bands, 72 irreducible k-points): 11 s on 4 vCPUs (AMD EPYC).", "Together these used 59 vCPU-minutes."]}}